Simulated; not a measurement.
{"formula": "GaAlO3", "space_group": "C2/m", "property": "core-level shift in X-ray photoemission", "of": {"line": "Ga 2p", "reference": "gallium, in space group 64"}, "method": {"name": "r²SCAN without spin–orbit coupling, with a core electron taken out of one atom in a supercell of 60 atoms, and the valence electrons relaxed (ΔSCF). Our own script subtracts the reference crystal's result", "program": "VASP 6.6.1, with our DFT code and pydefect 0.10.1 for a charged supercell's images", "known_error": "In our tests on 16 lines of oxides with a gap, 11 shifts were 0.4 to 1.5 eV above the measured ones, by 1.1 on average, and the others, which were Ti's and those of the narrow-gap Bi₂O₂Se, were up to 0.8 below them."}, "notes": ["The hole leaves the supercell charged. The screening part includes a correction of +0.73 eV for its periodic images, with the electrons' permittivity of 3.3 to 3.4 that our DFT code gives in r²SCAN.", "Counted from the valence band's top, as the known error's measurements of such crystals are too, a shift tells as much of that top as of the atom's charge. Counted from the Fermi level, as most spectra are, the line would lie higher by up to that top's real distance from the conduction band. The top is r²SCAN's, whose error differs between kinds of state, so a small shift between two crystals with unlike tops may be the functional's.", "A positive shift is a higher binding energy than the reference's. The initial-state part is from the level's depth in the ground state, and the screening part is positive where the hole is screened less well than in the reference. Satellites, vibrations and surfaces are left out.", "The level's depth is from the crystal's own cell, and the screening part from two runs of the supercell with the same settings, with the hole and without. There the hole's atom is a species of its own, and the others may have softer PAW files.", "The reference was calculated at its measured structure.", "The remaining notes are on the crystal's structure and ground state.", "The gap in r²SCAN is typically 20 to 30% too narrow, by our tests."], "structure": {"cell": {"a": 12.003, "b": 2.954, "c": 5.724, "beta": 104.26}, "sites": [["Ga", "4i", 0.0915, 0, 0.2969], ["Al", "4i", 0.3399, 0, 0.1816], ["O", "4i", 0.1651, 0, 0.6174], ["O", "4i", 0.1751, 0, 0.0611], ["O", "4i", 0.4988, 0, 0.2409]], "relaxed_in": "r²SCAN", "starting_structure": "an ordered model of a disordered alloy, made by putting other elements into a structure from the Materials Project or the Crystallography Open Database and relaxing it with the learned potential PET-OMat"}, "values": {"binding_energy_from_the_valence_band_top_eV": 1115.72, "binding_energy_shift_eV": -0.68, "initial_state_part_eV": -3.03, "screening_part_eV": 2.35, "counted_from": "the valence band's top", "reference_counted_from": "the Fermi level"}, "ground_state": {"method": "r²SCAN", "program": "our DFT code", "energy_above_hull_meV_per_atom": 2, "magnetic_order": "none"}, "run_times": {"this_property": ["Our DFT code, r²SCAN DFPT permittivity and Born charges with their ground state (10 atoms, 96 k-points, 96-point k-mesh for the density and further k-points of its own for the field's response): 9 s on 16 vCPUs (AMD EPYC).", "pydefect, image-charge correction: 1 s on 4 vCPUs (Intel Xeon).", "Its runs, timed or not, include those on its reference."]}}